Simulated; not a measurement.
{"formula": "C13H12AgN3O3", "space_group": "P-1", "property": "spin–orbit splittings at the band edges", "method": {"name": "r²SCAN with spin–orbit coupling", "program": "dft", "known_error": "In our tests on 11 semiconductors with no atom heavier than tellurium, r²SCAN's split-off energies were typically 5% under the measured ones (in Carrier and Wei, arXiv:cond-mat/0403409), while its gaps are usually too narrow, and its spin splittings have had only one test against measurement (Sakano et al., arXiv:1205.3005)."}, "notes": ["The bands, and so the gap, were made self-consistent with spin–orbit coupling, with no atom moved.", "The crystal has an inversion, which with time reversal keeps every level twofold, so no band's spins are split.", "Coordinates of k are in the reciprocal axes of the conventional cell.", "The remaining notes are on the crystal's structure and ground state.", "r²SCAN+rVV10 puts Cu's and Ag's filled d levels too high, so such a compound's gap is typically 0.6 to 1.1 eV too narrow, and can close."], "structure": {"cell": {"a": 7.065, "b": 8.597, "c": 10.981, "alpha": 102.43, "beta": 93.87, "gamma": 109.19}, "sites": [["Ag", "2i", 0.1052, 0.1927, 0.4174], ["C", "2i", 0.0716, 0.3582, 0.6936], ["C", "2i", 0.1011, 0.4783, 0.8064], ["C", "2i", 0.2097, 0.649, 0.8142], ["C", "2i", 0.2283, 0.0684, 0.1454], ["C", "2i", 0.2323, 0.7766, 0.9362], ["C", "2i", 0.2609, 0.0747, 0.0217], ["C", "2i", 0.2567, 0.5619, 0.5998], ["C", "2i", 0.2606, 0.3517, 0.1989], ["C", "2i", 0.2894, 0.6906, 0.7081], ["C", "2i", 0.2945, 0.2295, 0.9892], ["C", "2i", 0.3027, 0.0646, 0.6157], ["C", "2i", 0.2953, 0.3698, 0.079], ["C", "2i", 0.5066, 0.2058, 0.6575], ["O", "2i", 0.2003, 0.0179, 0.7009], ["O", "2i", 0.227, 0.734, 0.0363], ["O", "2i", 0.2397, 1.0027, 0.5], ["N", "2i", 0.1481, 0.3985, 0.5911], ["N", "2i", 0.2271, 0.2047, 0.231], ["N", "2i", 0.2546, 0.936, 0.9259], ["H", "2i", 0.0165, 0.7751, 0.3179], ["H", "2i", 0.0343, 0.44, 0.886], ["H", "2i", 0.2007, 0.952, 0.1751], ["H", "2i", 0.2482, 0.9585, 0.8372], ["H", "2i", 0.2558, 0.4572, 0.2714], ["H", "2i", 0.3194, 0.591, 0.5165], ["H", "2i", 0.3159, 0.2354, 0.8932], ["H", "2i", 0.3179, 0.4909, 0.0567], ["H", "2i", 0.3785, 0.8196, 0.7079], ["H", "2i", 0.3869, 0.8173, 0.4051], ["H", "2i", 0.4325, 0.7794, 0.245], ["H", "2i", 0.4831, 0.3233, 0.6506]], "relaxed_in": "r²SCAN+rVV10", "starting_structure": "a measured one from the Crystallography Open Database"}, "values": {"r²SCAN_gap_without_the_coupling_eV": 2.01, "r²SCAN_gap_with_the_coupling_eV": 1.98, "valence_top_at": "near k = (0.33, −0.5, 0.5)", "conduction_bottom_at": "near k = (0.32, 0.1, −0.05)", "valence_spin_splitting_meV": 0, "valence_spin_splitting_coefficient_α_eV_Å": 0, "conduction_spin_splitting_meV": 0, "conduction_spin_splitting_coefficient_α_eV_Å": 0}, "ground_state": {"method": "r²SCAN+rVV10", "program": "dft", "energy_above_hull_meV_per_atom": 218, "magnetic_order": "none"}, "notes_on_the_results": {"notes": ["Without the coupling, neither edge is a threefold level that lies clear of the other bands, so no split-off energy is given."]}, "run_times": {"this_property": ["r²SCAN single point, 2 runs (64 atoms): 17 s (24 k-points) and 23 s (72 k-points) on 16 vCPUs (AMD EPYC).", "r²SCAN single point with band energies, 2 runs (64 atoms, 24 k-points): 31 s (bands at 67 k-points) and 37 s (bands at 94 k-points) on 16 vCPUs (AMD EPYC).", "r²SCAN+SOC single point with band energies (64 atoms, 24 k-points, with a search for the band edges over many further k-points): 37 s on 16 vCPUs (AMD EPYC).", "Together these used 39 vCPU-minutes."]}}